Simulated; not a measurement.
{"series": "Core levels after adsorption of WF6 on hydroxylated crystalline oxides", "what_changes": "the oxide", "about": "These values are gathered from the members' own records, and the series may have further members that aren't given here. A pair of members is compared in the methods that have both. The methods disagree on it if two put it in opposite orders, each by more than any stated margin, and it's otherwise too close to tell if one is within that margin. Signs are counted likewise. A percentage is null where the mean size is within the margin. Agreement between methods doesn't show that they're right.", "quantities": [{"quantity": "W 4f7/2 binding energy from the clean face's vacuum level, in eV", "methods_and_checks": ["Plane-wave PAW DFT in VASP 6.6.1, as the difference of total energies with and without a core hole, corrected on a surface for the hole's periodic images. Each functional takes the same structure, which r²SCAN+rVV10 in our DFT code relaxed, mostly from a learned potential's proposal. Each element's binding energies are tied to one measured line, so the functionals' agreement on their size shows little, and it's their changes between members that test them. The runs have a frozen core, and on our test molecules r²SCAN's 2p shifts of Al, Si, P and S were on average 6 to 7% larger than all-electron PySCF's, by up to 0.6 eV, and some metals' were off by as large a share or more. A small shift whose initial- and final-state parts nearly cancel can be off by a larger one. A member with unlike atoms of an element gives the sort that its note names. Unless the quantity names an element, that atom can be of another element from one member to the next, as the one that binds comes first. Outside metals each face has its own zero, its vacuum level, so a change of binding energy between faces includes that of their potentials, and spectra wouldn't show it as it stands. Members can differ in their site and coverage, and their own records have the known errors."], "members": [{"member": "hydroxylated MgO(111), with 13.1 bridging OH per nm²", "note": "4f7/2 of W in WF6, bonded to 6 F, and to O of the surface; its own record has a doubt; its sort is unchecked against measurements. Its energy was slow to settle, probably as electrons drifted into a level that the hole pulls down, so every functional's value may include some or all of that transfer. Its values, but for PBEsol's, are from a second start, which stops sooner, with less transfer of electrons, and where a transfer is real the first may be the better.", "r²SCAN": 39.59, "HSE06": 39.99, "PBEsol": 38.99}, {"member": "hydroxylated monoclinic ZrO₂(-111), with 4.5 bridging OH per nm²", "note": "4f7/2 of W in WF6, bonded to 6 F, and to 2 O of the surface; its own record has a doubt; its sort is unchecked against measurements. Its energy was slow to settle, probably as electrons drifted into a level that the hole pulls down, so every functional's value may include some or all of that transfer.", "r²SCAN": 42.01, "HSE06": 42.58, "PBEsol": 41.46}, {"member": "hydroxylated monoclinic HfO₂(-111), with 2.3 terminal OH and 2.3 bridging OH per nm²", "note": "4f7/2 of W in WF6, bonded to 6 F, and to 2 O of the surface; its own record has a doubt; its sort is unchecked against measurements. Its energy was slow to settle, probably as electrons drifted into a level that the hole pulls down, so every functional's value may include some or all of that transfer.", "r²SCAN": 42.4, "HSE06": 42.96, "PBEsol": 41.81}], "agreement": {"margin": 0.1, "all methods": {"on_each_member's_sign": {"agree": 3, "disagree": 0}, "on_each_pair's_order": {"agree": 3, "disagree": 0}}, "HSE06 against r²SCAN": {"on_each_member's_sign": {"agree": 3, "disagree": 0}, "on_each_pair's_order": {"agree": 3, "disagree": 0}, "mean_difference": 0.51, "mean_absolute_difference_as_percent_of_the_mean_size": 1.2, "mean_absolute_difference_in_changes_between_members_as_percent_of_their_mean_size": 6.0}, "PBEsol against r²SCAN": {"on_each_member's_sign": {"agree": 3, "disagree": 0}, "on_each_pair's_order": {"agree": 3, "disagree": 0}, "mean_difference": -0.58, "mean_absolute_difference_as_percent_of_the_mean_size": 1.4, "mean_absolute_difference_in_changes_between_members_as_percent_of_their_mean_size": 1.8}}}, {"quantity": "shift from free WF6's W bonded to 6 F, in eV", "methods_and_checks": ["Plane-wave PAW DFT in VASP 6.6.1, as the difference of total energies with and without a core hole, corrected on a surface for the hole's periodic images. Each functional takes the same structure, which r²SCAN+rVV10 in our DFT code relaxed, mostly from a learned potential's proposal. Each element's binding energies are tied to one measured line, so the functionals' agreement on their size shows little, and it's their changes between members that test them. The runs have a frozen core, and on our test molecules r²SCAN's 2p shifts of Al, Si, P and S were on average 6 to 7% larger than all-electron PySCF's, by up to 0.6 eV, and some metals' were off by as large a share or more. A small shift whose initial- and final-state parts nearly cancel can be off by a larger one. A member with unlike atoms of an element gives the sort that its note names. Unless the quantity names an element, that atom can be of another element from one member to the next, as the one that binds comes first. Outside metals each face has its own zero, its vacuum level, so a change of binding energy between faces includes that of their potentials, and spectra wouldn't show it as it stands. Members can differ in their site and coverage, and their own records have the known errors."], "members": [{"member": "hydroxylated MgO(111), with 13.1 bridging OH per nm²", "note": "4f7/2 of W in WF6, bonded to 6 F, and to O of the surface; counted from free WF6's W bonded to 6 F; its own record has a doubt; its sort is unchecked against measurements. Its energy was slow to settle, probably as electrons drifted into a level that the hole pulls down, so every functional's value may include some or all of that transfer. Its values, but for PBEsol's, are from a second start, which stops sooner, with less transfer of electrons, and where a transfer is real the first may be the better.", "r²SCAN": -6.28, "HSE06": -6.45, "PBEsol": -6.19}, {"member": "hydroxylated monoclinic ZrO₂(-111), with 4.5 bridging OH per nm²", "note": "4f7/2 of W in WF6, bonded to 6 F, and to 2 O of the surface; counted from free WF6's W bonded to 6 F; its own record has a doubt; its sort is unchecked against measurements. Its energy was slow to settle, probably as electrons drifted into a level that the hole pulls down, so every functional's value may include some or all of that transfer.", "r²SCAN": -3.86, "HSE06": -3.86, "PBEsol": -3.72}, {"member": "hydroxylated monoclinic HfO₂(-111), with 2.3 terminal OH and 2.3 bridging OH per nm²", "note": "4f7/2 of W in WF6, bonded to 6 F, and to 2 O of the surface; counted from free WF6's W bonded to 6 F; its own record has a doubt; its sort is unchecked against measurements. Its energy was slow to settle, probably as electrons drifted into a level that the hole pulls down, so every functional's value may include some or all of that transfer.", "r²SCAN": -3.47, "HSE06": -3.49, "PBEsol": -3.37}], "agreement": {"margin": 0.1, "all methods": {"on_each_member's_sign": {"agree": 3, "disagree": 0}, "on_each_pair's_order": {"agree": 3, "disagree": 0}}, "HSE06 against r²SCAN": {"on_each_member's_sign": {"agree": 3, "disagree": 0}, "on_each_pair's_order": {"agree": 3, "disagree": 0}, "mean_difference": -0.0633, "mean_absolute_difference_as_percent_of_the_mean_size": 1.4, "mean_absolute_difference_in_changes_between_members_as_percent_of_their_mean_size": 6.0}, "PBEsol against r²SCAN": {"on_each_member's_sign": {"agree": 3, "disagree": 0}, "on_each_pair's_order": {"agree": 3, "disagree": 0}, "mean_difference": 0.11, "mean_absolute_difference_as_percent_of_the_mean_size": 2.4, "mean_absolute_difference_in_changes_between_members_as_percent_of_their_mean_size": 1.8}}}, {"quantity": "F 1s binding energy from the clean face's vacuum level, in eV", "methods_and_checks": ["Plane-wave PAW DFT in VASP 6.6.1, as the difference of total energies with and without a core hole, corrected on a surface for the hole's periodic images. Each functional takes the same structure, which r²SCAN+rVV10 in our DFT code relaxed, mostly from a learned potential's proposal. Each element's binding energies are tied to one measured line, so the functionals' agreement on their size shows little, and it's their changes between members that test them. The runs have a frozen core, and on our test molecules r²SCAN's 2p shifts of Al, Si, P and S were on average 6 to 7% larger than all-electron PySCF's, by up to 0.6 eV, and some metals' were off by as large a share or more. A small shift whose initial- and final-state parts nearly cancel can be off by a larger one. A member with unlike atoms of an element gives the sort that its note names. Unless the quantity names an element, that atom can be of another element from one member to the next, as the one that binds comes first. Outside metals each face has its own zero, its vacuum level, so a change of binding energy between faces includes that of their potentials, and spectra wouldn't show it as it stands. Members can differ in their site and coverage, and their own records have the known errors."], "members": [{"member": "hydroxylated MgO(111), with 13.1 bridging OH per nm²", "note": "1s of F in WF6, bonded to W; its own record has a doubt; its sort is unchecked against measurements. Its energy was slow to settle, probably as electrons drifted into a level that the hole pulls down, so every functional's value may include some or all of that transfer.", "r²SCAN": 687.24, "HSE06": 687.22, "PBEsol": 687.26}, {"member": "hydroxylated α-Al₂O₃(0001), with 15.3 bridging OH per nm²", "note": "1s of F in WF6, bonded to W; the mean of 5 at 689.33 and 1 at 690.00 in r²SCAN; its own record has a doubt; its sort is unchecked against measurements. At least one line's energy was slow to settle, probably as electrons drifted into a level that the hole pulls down, so every functional's value may include some or all of that transfer. At least one line's values, but for PBEsol's, are from a second start, which stops sooner, with less transfer of electrons, and where a transfer is real the first may be the better.", "r²SCAN": 689.44, "HSE06": 689.5, "PBEsol": 689.41}, {"member": "hydroxylated monoclinic ZrO₂(-111), with 4.5 bridging OH per nm²", "note": "1s of F in WF6, bonded to W, and to Zr of the surface; its sort is unchecked against measurements", "r²SCAN": 689.76, "HSE06": 689.76, "PBEsol": 689.76}, {"member": "hydroxylated monoclinic HfO₂(-111), with 2.3 terminal OH and 2.3 bridging OH per nm²", "note": "1s of F in WF6, bonded to W, and to Hf of the surface; its sort is unchecked against measurements", "r²SCAN": 690.08, "HSE06": 690.06, "PBEsol": 690.03}], "agreement": {"margin": 0.1, "all methods": {"on_each_member's_sign": {"agree": 4, "disagree": 0}, "on_each_pair's_order": {"agree": 6, "disagree": 0}}, "HSE06 against r²SCAN": {"on_each_member's_sign": {"agree": 4, "disagree": 0}, "on_each_pair's_order": {"agree": 6, "disagree": 0}, "mean_difference": 0.005, "mean_absolute_difference_as_percent_of_the_mean_size": 0.0, "mean_absolute_difference_in_changes_between_members_as_percent_of_their_mean_size": 2.9}, "PBEsol against r²SCAN": {"on_each_member's_sign": {"agree": 4, "disagree": 0}, "on_each_pair's_order": {"agree": 6, "disagree": 0}, "mean_difference": -0.015, "mean_absolute_difference_as_percent_of_the_mean_size": 0.0, "mean_absolute_difference_in_changes_between_members_as_percent_of_their_mean_size": 2.7}}}, {"quantity": "shift from free WF6's F bonded to W, in eV", "methods_and_checks": ["Plane-wave PAW DFT in VASP 6.6.1, as the difference of total energies with and without a core hole, corrected on a surface for the hole's periodic images. Each functional takes the same structure, which r²SCAN+rVV10 in our DFT code relaxed, mostly from a learned potential's proposal. Each element's binding energies are tied to one measured line, so the functionals' agreement on their size shows little, and it's their changes between members that test them. The runs have a frozen core, and on our test molecules r²SCAN's 2p shifts of Al, Si, P and S were on average 6 to 7% larger than all-electron PySCF's, by up to 0.6 eV, and some metals' were off by as large a share or more. A small shift whose initial- and final-state parts nearly cancel can be off by a larger one. A member with unlike atoms of an element gives the sort that its note names. Unless the quantity names an element, that atom can be of another element from one member to the next, as the one that binds comes first. Outside metals each face has its own zero, its vacuum level, so a change of binding energy between faces includes that of their potentials, and spectra wouldn't show it as it stands. Members can differ in their site and coverage, and their own records have the known errors."], "members": [{"member": "hydroxylated MgO(111), with 13.1 bridging OH per nm²", "note": "1s of F in WF6, bonded to W; counted from free WF6's F bonded to W; its own record has a doubt; its sort is unchecked against measurements. Its energy was slow to settle, probably as electrons drifted into a level that the hole pulls down, so every functional's value may include some or all of that transfer.", "r²SCAN": -6.15, "HSE06": -6.23, "PBEsol": -6.08}, {"member": "hydroxylated α-Al₂O₃(0001), with 15.3 bridging OH per nm²", "note": "1s of F in WF6, bonded to W; the mean of 5 at -4.07 and 1 at -3.40 in r²SCAN; counted from free WF6's F bonded to W; its own record has a doubt; its sort is unchecked against measurements. At least one line's energy was slow to settle, probably as electrons drifted into a level that the hole pulls down, so every functional's value may include some or all of that transfer. At least one line's values, but for PBEsol's, are from a second start, which stops sooner, with less transfer of electrons, and where a transfer is real the first may be the better.", "r²SCAN": -3.95, "HSE06": -3.96, "PBEsol": -3.93}, {"member": "hydroxylated monoclinic ZrO₂(-111), with 4.5 bridging OH per nm²", "note": "1s of F in WF6, bonded to W, and to Zr of the surface; counted from free WF6's F bonded to W; its sort is unchecked against measurements", "r²SCAN": -3.64, "HSE06": -3.7, "PBEsol": -3.58}, {"member": "hydroxylated monoclinic HfO₂(-111), with 2.3 terminal OH and 2.3 bridging OH per nm²", "note": "1s of F in WF6, bonded to W, and to Hf of the surface; counted from free WF6's F bonded to W; its sort is unchecked against measurements", "r²SCAN": -3.32, "HSE06": -3.39, "PBEsol": -3.31}], "agreement": {"margin": 0.1, "all methods": {"on_each_member's_sign": {"agree": 4, "disagree": 0}, "on_each_pair's_order": {"agree": 6, "disagree": 0}}, "HSE06 against r²SCAN": {"on_each_member's_sign": {"agree": 4, "disagree": 0}, "on_each_pair's_order": {"agree": 6, "disagree": 0}, "mean_difference": -0.055, "mean_absolute_difference_as_percent_of_the_mean_size": 1.3, "mean_absolute_difference_in_changes_between_members_as_percent_of_their_mean_size": 2.5}, "PBEsol against r²SCAN": {"on_each_member's_sign": {"agree": 4, "disagree": 0}, "on_each_pair's_order": {"agree": 6, "disagree": 0}, "mean_difference": 0.04, "mean_absolute_difference_as_percent_of_the_mean_size": 0.9, "mean_absolute_difference_in_changes_between_members_as_percent_of_their_mean_size": 2.5}}}, {"quantity": "shift from the substrate's own line, of a surface atom that the species has changed, in eV", "methods_and_checks": ["Plane-wave PAW DFT in VASP 6.6.1, as the difference of total energies with and without a core hole, corrected on a surface for the hole's periodic images. Each functional takes the same structure, which r²SCAN+rVV10 in our DFT code relaxed, mostly from a learned potential's proposal. Each element's binding energies are tied to one measured line, so the functionals' agreement on their size shows little, and it's their changes between members that test them. The runs have a frozen core, and on our test molecules r²SCAN's 2p shifts of Al, Si, P and S were on average 6 to 7% larger than all-electron PySCF's, by up to 0.6 eV, and some metals' were off by as large a share or more. A small shift whose initial- and final-state parts nearly cancel can be off by a larger one. A member with unlike atoms of an element gives the sort that its note names. Unless the quantity names an element, that atom can be of another element from one member to the next, as the one that binds comes first. Outside metals each face has its own zero, its vacuum level, so a change of binding energy between faces includes that of their potentials, and spectra wouldn't show it as it stands. Members can differ in their site and coverage, and their own records have the known errors."], "members": [{"member": "hydroxylated MgO(111), with 13.1 bridging OH per nm²", "note": "1s of surface O bonded to 3 Mg, and to W of the species; its sort is unchecked against measurements", "r²SCAN": 1.56, "HSE06": 1.66, "PBEsol": 1.46}, {"member": "hydroxylated α-Al₂O₃(0001), with 15.3 bridging OH per nm²", "note": "1s of surface O bonded to H and Al, and to W of the species; its own record has a doubt; its sort is unchecked against measurements", "r²SCAN": 2.31, "HSE06": 2.41, "PBEsol": 2.16}, {"member": "hydroxylated monoclinic ZrO₂(-111), with 4.5 bridging OH per nm²", "note": "3d5/2 of surface Zr bonded to 6 O, and to F of the species; its sort is unchecked against measurements", "r²SCAN": 0.21, "HSE06": 0.23, "PBEsol": 0.2}, {"member": "hydroxylated monoclinic HfO₂(-111), with 2.3 terminal OH and 2.3 bridging OH per nm²", "note": "4f7/2 of surface Hf bonded to 6 O, and to F of the species; its sort is unchecked against measurements", "r²SCAN": 0.3, "HSE06": 0.33, "PBEsol": 0.28}], "agreement": {"margin": 0.1, "all methods": {"on_each_member's_sign": {"agree": 4, "disagree": 0}, "on_each_pair's_order": {"agree": 5, "disagree": 0, "too_close_to_tell": 1}}, "HSE06 against r²SCAN": {"on_each_member's_sign": {"agree": 4, "disagree": 0}, "on_each_pair's_order": {"agree": 5, "disagree": 0, "too_close_to_tell": 1}, "mean_difference": 0.0625, "mean_absolute_difference_as_percent_of_the_mean_size": 5.7, "mean_absolute_difference_in_changes_between_members_as_percent_of_their_mean_size": 4.1}, "PBEsol against r²SCAN": {"on_each_member's_sign": {"agree": 4, "disagree": 0}, "on_each_pair's_order": {"agree": 5, "disagree": 0, "too_close_to_tell": 1}, "mean_difference": -0.07, "mean_absolute_difference_as_percent_of_the_mean_size": 6.4, "mean_absolute_difference_in_changes_between_members_as_percent_of_their_mean_size": 6.6}}}]}